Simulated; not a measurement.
{"formula": "VW2Se4S2", "space_group": "P3m1", "property": "band gap", "method": {"name": "HSE06, without phonons or spin–orbit coupling", "program": "dft", "known_error": "In our tests HSE06 left no gap in two magnets that are measured to have one of about 1 eV or more."}, "notes": ["The calculation keeps the crystal's symmetry, so it could miss a gap that needs orbitals or charges to order, or atoms to pair.", "The remaining notes are on the crystal's structure and ground state.", "r²SCAN+rVV10 can give a metal moments that are too large, or that the real one lacks, and can choose the wrong order."], "caution": "The crystal's structure or ground state is in some doubt; see the notes after the results.", "values": {"band_gap_eV": 0.0}, "structure": {"cell": {"a": 3.267, "c": 19.731}, "sites": [["V", "1a", 0, 0, 0], ["W", "1a", 0, 0, 0.3481], ["W", "1b", "1/3", "2/3", 0.6815], ["Se", "1a", 0, 0, 0.5965], ["Se", "1a", 0, 0, 0.7665], ["Se", "1b", "1/3", "2/3", 0.2631], ["Se", "1b", "1/3", "2/3", 0.433], ["S", "1b", "1/3", "2/3", 0.0739], ["S", "1b", "1/3", "2/3", 0.926]], "relaxed_in": "r²SCAN+rVV10", "starting_structure": "a calculated one from the Alexandria database"}, "ground_state": {"method": "r²SCAN+rVV10", "program": "dft", "energy_above_hull_meV_per_atom": 52, "band_gap_eV": 0.0, "band_gap_with_spin_orbit_eV": 0.0, "magnetic_order": "ferromagnetic", "kind_of_order_is_decided_in_this_method": false}, "notes_on_the_results": {"notes": ["The valence and conduction bands overlap, by at least 0.19 eV.", "It isn't counted as a half-metal in HSE06: the minority spin has a gap of 0.73 eV, but the Fermi level lies at or beyond its lower edge.", "The remaining notes are on the crystal's structure and ground state.", "The magnetic order is undecided, since the lowest states are too close to rank with confidence.", "The ground state's bands, in r²SCAN+rVV10, touch or overlap only slightly, and that functional can close a real gap.", "Spin–orbit coupling takes the ground state's density of states at the Fermi level from 0.11 to 0.14 per eV per atom."]}, "run_times": {"this_property": ["HSE06 single point with band energies, 2 runs (9 atoms, 144 k-points, bands at 7 k-points, spin-polarised): 2.4 to 2.8 min each on 16 vCPUs (AMD EPYC).", "PBEsol+U single point (9 atoms, 25 k-points, spin-polarised): 17 s on 4 vCPUs (AMD EPYC).", "PBEsol+U search for the lowest filling of the orbitals (9 atoms, 25 k-points, spin-polarised, light settings): 96 s on 4 vCPUs (AMD EPYC).", "PBEsol+U single point (9 atoms, 25 k-points, spin-polarised): 9 s on 4 vCPUs (AMD EPYC).", "Together these used 92 vCPU-minutes."]}}